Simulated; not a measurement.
{"formula": "TiIr", "space_group": "Pm-3m", "property": "phonon-limited electrical resistivity", "method": {"name": "An attempt at harmonic phonons and their coupling to the electrons by linear response in r²SCAN, without spin–orbit coupling", "program": "dft", "known_error": "In our tests, several metals that have been made had an imaginary phonon in PBEsol, and of the 48 that didn't, three had one in r²SCAN."}, "notes": ["The run wasn't on the structure given, but on the one to which it relaxes again in r²SCAN without moments.", "The remaining notes are on the crystal's structure and ground state.", "A real form can lie above another if it is made at high pressure or temperature. DFT can also misrank two forms, as r²SCAN puts rutile above anatase, and hcp Co above bcc.", "The magnetic orders were compared without spin–orbit coupling, which is strong on Ir, and can change which is lowest."], "caution": "The crystal's structure or ground state is in some doubt; see the notes after the results.", "structure": {"cell": {"a": 3.106}, "sites": [["Ti", "1a", 0, 0, 0], ["Ir", "1b", 0.5, 0.5, 0.5]], "relaxed_in": "r²SCAN", "starting_structure": "a calculated one from the Materials Project"}, "values": {"resistivity_300K_microohm_cm": null}, "ground_state": {"method": "r²SCAN", "program": "dft", "energy_above_hull_meV_per_atom": 112, "magnetic_order": "ferromagnetic"}, "notes_on_the_results": {"notes": ["No value is given. The ground state has moments, which a run in PBEsol didn't keep, and this calculation is of the crystal without them.", "In r²SCAN it has an imaginary harmonic phonon, of 12.0i meV at q = (0.5, 0.5, 0.17) in the reciprocal axes of the cell that is given. The crystal may distort, or be held by its atoms' own motion, or the functional may be wrong. In that phonon, Ir has 100% of the atoms' mean square displacement. Of the mean square motion between Ir and its nearest neighbours (Ti), 33% is along the bonds and the rest across them.", "The remaining notes are on the crystal's structure and ground state.", "The crystal lies 112 meV per atom above another structure of this formula, one from OQMD in space group Cmmm.", "DFT often gives a metal weak moments that the real one lacks, so this one's may not be real."]}, "run_times": {"this_property": ["r²SCAN single point (2 atoms, 500 k-points): 5 s on 4 vCPUs (Intel Xeon).", "r²SCAN relaxation, 2 runs (2 atoms): 11 s (3,456 k-points, 5 steps) and 21 s (6,750 k-points, 2 steps) on 4 vCPUs (Intel Xeon).", "r²SCAN DFPT electron–phonon coupling with its ground state, Boltzmann resistivity and Eliashberg equations, stopped early after an imaginary phonon (2 atoms, 1,458 k-points, 54-point q-mesh): 41 s on 16 vCPUs (Intel Xeon).", "Together these used 13 vCPU-minutes."]}}